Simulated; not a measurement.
{"formula": "La4BiSb2", "space_group": "I-42d", "property": "plasma frequency and Fermi velocity", "method": {"name": "r²SCAN+rVV10", "program": "The DFT code and BoltzTraP2 26.3.1", "known_error": "In our tests on 28 metals, its plasma frequencies missed the measured ones by 13% in the median and were mostly too high, most of all in the magnets Fe and FeSn, at 1.7 and 2.6 times the measured."}, "notes": ["BoltzTraP2 interpolated the bands from 126 irreducible k-points. The sums over the Fermi surface are at 300 K, without spin–orbit coupling. The plasma frequency is Drude's, unscreened. All electrons are taken to have one mean free path λ, which isn't calculated. Correlations that make electrons heavier are left out.", "These are the figures of the magnetic order that is given, and can change much with that order."], "caution": "The crystal's structure or ground state is in some doubt; see the notes after the results.", "structure": {"cell": {"a": 9.748, "c": 9.721}, "sites": [["La", "16e", 0.0706, 0.1762, 0.308], ["Bi", "4a", 0, 0, 0], ["Sb", "8d", 0.3718, 0.25, 0.125]], "relaxed_in": "r²SCAN+rVV10", "starting_structure": "a calculated one from the Alexandria database"}, "values": {"plasma_frequency_eV": 1.66, "rms_fermi_velocity_1e5_m_per_s": 1.78, "resistivity_times_mean_free_path_1e-16_ohm_m2": 34.4, "lowest_plasma_frequency_eV": 1.58, "highest_plasma_frequency_eV": 1.82, "resistivity_times_mean_free_path_along_best_axis_1e-16_ohm_m2": 29.0, "resistivity_times_mean_free_path_along_worst_axis_1e-16_ohm_m2": 37.9, "spin_polarisation_of_current_percent": 2}, "ground_state": {"method": "r²SCAN+rVV10", "program": "dft", "energy_above_hull_meV_per_atom": 10, "magnetic_order": "ferromagnetic", "kind_of_order_is_decided_in_this_method": false}, "notes_on_the_results": {"notes": ["The plasma frequency is 1.58 eV in the ab plane and 1.82 along c, with a root mean square of 1.66.", "The resistivity times λ is 37.9 × 10⁻¹⁶ Ω m² in the ab plane and 29.0 along c, with a harmonic mean of 34.4.", "The mean plasma frequency is 1.19 eV for the majority spin and 1.17 eV for the minority spin, which add in squares. In these sums the two spins have 0.45 and 0.65 states per eV and atom, with root-mean-square velocities of 1.98 and 1.62 × 10⁵ m/s. With one relaxation time, the current's spin polarisation is 2%, in favour of the majority spin.", "The remaining notes are on the crystal's structure and ground state.", "The magnetic order is undecided, since the lowest states are too close to rank with confidence. DFT often gives a metal weak moments that the real one lacks, so this one's may not be real."]}, "run_times": {"this_property": ["r²SCAN+rVV10 single point with band energies, 5 runs (14 atoms, 192 k-points, spin-polarised): from 50 s (bands at 27 k-points) to 5.1 min (bands at 320 k-points) on 16 vCPUs (AMD EPYC), summing to 15 min.", "BoltzTraP2, band interpolation and Boltzmann transport, 3 runs (14 atoms, 14 bands): from 3 s (126 irreducible k-points) to 4 s (59 irreducible k-points) on 4 vCPUs (AMD EPYC), summing to 11 s.", "Together these used 3.9 vCPU-hours."]}}